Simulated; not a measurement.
{"property": "adsorption energy beyond DFT", "adsorbate": "MoO2Cl2", "adsorbate_name": "dichlorodioxomolybdenum", "adsorbate_formula": "Cl2MoO2", "surface": "Ru(0001), with a full layer of H in fcc hollows", "series": ["Adsorption of compounds of Mo on Ru(0001), with a full layer of H in fcc hollows, changing the ligands", "Adsorption of MoO2Cl2 on Ru(0001), changing how the surface is ended"], "definition": "The energy of the slab with one adsorbate, less those of the relaxed clean slab and the free adsorbate, so that a negative one means binding. It has no zero-point, thermal or spin–orbit term.", "slab": "The slab was cut from the bulk crystal, with 4 atomic layers. The lowest 2 are held at the bulk's places. Its cell has 64 Ru and 16 H, and one adsorbate on one side, which is 0.99 per nm².", "structures": "A value beyond DFT is from single points on r²SCAN+rVV10's lattice and structures, and not at its own minimum. The structure with the adsorbate is the lowest found in which it stays whole, from poses that learned potentials proposed. No atom of it is within bonding distance of the surface, and it has no ordinary hydrogen bond.", "methods": {"RPA": "Exact exchange and the RPA's correlation on PBEsol's orbitals, with PAW, cutoffs of 570 eV for the orbitals and 200 eV for the response, and the DFT code's own corrections for that cutoff and for the mesh. It takes the whole slab, without spin, in a cell 26 Å high, with a shifted 2×2 mesh, and the free adsorbate in a box. The slab has Fermi–Dirac smearing of 0.1 eV.", "the functionals": "Plane-wave PAW DFT, with a dipole correction and Gaussian smearing of 0.2 eV, extrapolated to none. r²SCAN+rVV10 relaxed the slabs at a cutoff of 570 eV with a shifted 2×2 mesh, and their energies are single points with a shifted 3×3 mesh. rev-vdW-DF2 and vdW-DF2 each relaxed the lowest structure and its references again, with no search of its own (so a looser form may be lower in it) and with the slab scaled to its own lattice, at 510 eV (570 for vdW-DF2). The free adsorbate is in a box, at Γ with 0.01 eV of smearing. The DFT code's cutoffs are the middle of a smooth edge, and its single points have its search for lower electronic states. The slab's runs have no spin, and that with the adsorbate was tested for a magnetic state."}, "known_errors": {"beyond DFT": "This sort of face and adsorbate is unchecked against measurements. Against 16 measured energies of NH₃ and small organic molecules on Cu, Ag, Au and Pt, RPA erred by 0.12 eV (18%) on average, and missed our marks for changes between like cases; r²SCAN+rVV10 erred by 0.22 eV (31%) in the same cases. In tests of convergence alone, a finer mesh or a higher response cutoff moved the RPA by 0.01 eV (1%) on average.", "the functionals": "This sort of face wasn't checked against measurements. On others r²SCAN+rVV10 mostly bound small adsorbates too strongly, with mean errors of 23% for atoms, radicals and CO on bare metals, 31% for other molecules there and 41% on bare conducting compounds. Against the RPA on its own structures, on Cu, Ru, Mo and TiN, r²SCAN+rVV10 bound molecules more strongly by 0.42 eV on average (44%, in 38 cases), and atoms and radicals by 0.45 eV (12%, in 17). rev-vdW-DF2 did so by 21% and 13%. In 70 random cases, two searches that were at least as thorough as this one differed by over 0.05 eV in five (by up to 1.2 eV, or about 50%), and in a sixth only one of them found a minimum with the molecule whole. So a lower structure is missed in a few per cent or more. In 25 cases, 1.3 to 2 times the area moved the energy by 0.02 eV on average (1%), and 0.19 at most. On ten metallic faces two more held layers moved CO's and O's energies by 0.06 eV on average (2%), and by 0.13 at most."}, "adsorption_energy_eV": {"RPA": -0.37, "r²SCAN+rVV10": -0.48, "rev-vdW-DF2": -0.38, "vdW-DF2": -0.39}, "agreement": "All the methods agree on the sign.", "structure": {"about": "In Å, from the slab's nearest atom, with z along the outward normal.", "cell_ang": [[10.788, 0.0, 0.0], [-5.394, 9.343, 0.0], [0.0, 0.0, 28.0]], "adsorbate": ["Mo 1.10 -2.20 3.23", "O -0.11 -1.51 2.29", "O 0.67 -1.96 4.83", "Cl 3.06 -1.17 2.83", "Cl 1.21 -4.42 2.83"], "nearest_atoms_of_the_slab": ["H 0.00 0.00 0.00", "H -1.37 -2.37 0.00", "H 1.36 -2.37 0.00", "H 2.69 -0.01 -0.01", "H -0.01 -4.70 0.00", "H 2.70 -4.70 0.00", "H 4.05 -2.36 0.00", "Ru -0.01 -1.58 -1.03", "H -2.70 -0.03 0.01", "H 5.39 -0.03 0.01", "H 1.35 -7.03 0.01", "Ru 1.34 -3.91 -1.03"]}, "run_times": ["the RPA on PBEsol's orbitals, in the DFT code, 2 runs (80 to 85 atoms): 214 to 224 s each on one H200.", "the RPA on PBEsol's orbitals, for the free adsorbate, in the DFT code (5 atoms): 26 s on one H200."]}